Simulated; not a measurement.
{"formula": "HfW2O8", "space_group": "P-3m1", "property": "dielectric response", "method": {"name": "r²SCAN perturbation theory for the field, and r²SCAN+rVV10 finite displacements for the vibrations, at 0 K", "program": "dft", "known_error": "In our tests against measurements, in r²SCAN, electronic permittivities under 5, in transition metals' compounds, were typically 10% off (4 crystals), and static ones under 20 were 4% off (85, mostly measured at room temperature)."}, "notes": ["The indices and the reflectance, at normal incidence, hold well below the gap and above the vibrations, and the polarisability is by Clausius and Mossotti's relation. A single permittivity is a mean over directions, and the single index and the reflectance follow from the mean electronic permittivity. The principal indices are listed lowest first, and the birefringence is their spread.", "Tensors have x along a and y in the plane of a and b, and a Born tensor is that of the atom at its site's listed position, with a row for each direction of the field. An element's sites are numbered in the structure's order.", "The listed frequencies are harmonic, at Γ and transverse, with each degenerate set given once. Stability away from Γ wasn't calculated.", "The values leave out spin–orbit coupling.", "The remaining notes are on the crystal's structure and ground state.", "In a wide-gap oxide of Ti, V, Nb, Ta, Mo or W, the gap in r²SCAN+rVV10 is typically 0 to 15% below the measured edge of absorption, by our tests.", "With spin–orbit coupling a gap in r²SCAN+rVV10 is usually too narrow, so it needn't be nearer the real one than the gap without."], "caution": "Some of these results are doubtful; see the notes after them.", "structure": {"cell": {"a": 5.896, "c": 5.618}, "sites": [["Hf", "1a", 0, 0, 0], ["W", "2d", "1/3", "2/3", 0.3063], ["O", "2d", "1/3", "2/3", 0.6127], ["O", "6i", 0.1665, 0.8335, 0.2066]], "relaxed_in": "r²SCAN+rVV10", "starting_structure": "a calculated one from the Open Quantum Materials Database"}, "values": {"static_permittivity": 9.08, "electronic_permittivity": 3.55, "ionic_permittivity": 5.52, "refractive_index": 1.89, "principal_refractive_indices": [1.813, 1.921, 1.921], "birefringence": 0.108, "reflectance_below_the_gap": 0.094, "electronic_polarisability_Å3_per_formula_unit": 18.6, "static_permittivity_tensor": [[10.7, 0, 0], [0, 10.7, 0], [0, 0, 5.85]], "electronic_permittivity_tensor": [[3.69, 0, 0], [0, 3.69, 0], [0, 0, 3.29]], "born_charges_e": [{"site": "Hf", "mean": 7.0, "tensor": [[7.63, 0, 0], [0, 7.63, 0], [0, 0, 5.74]]}, {"site": "W", "mean": 4.49, "tensor": [[4.78, 0, 0], [0, 4.78, 0], [0, 0, 3.9]]}, {"site": "O1", "mean": -1.25, "tensor": [[-0.7, 0, 0], [0, -0.7, 0], [0, 0, -2.36]]}, {"site": "O2", "mean": -2.24, "tensor": [[-3.49, 1.49, -1.47], [1.49, -1.77, 0.85], [-1.21, 0.7, -1.47]]}], "infrared_active_frequencies_cm-1": [134, 182, 187, 289, 303, 338, 788, 901, 1021], "permittivity_that_each_adds": [0.17, 0.18, 2.96, 0.17, 0.43, 0.04, 1.32, 0.25, 0.0], "other_optical_frequencies_cm-1": [25, 110, 138, 148, 172, 336, 347, 349, 814, 950, 1059], "highest_polar_longitudinal_frequency_cm-1": 1024}, "ground_state": {"method": "r²SCAN+rVV10", "program": "dft", "energy_above_hull_meV_per_atom": 77, "magnetic_order": "none"}, "notes_on_the_results": {"notes": ["Of the 5.52 that the ions add to the mean permittivity, 2.96 comes from the vibration at 187 cm⁻¹ (kinetic energy 59% Hf and 35% O) and 1.32 from that at 788 cm⁻¹ (89% O and 11% W). The lowest vibration that adds 0.1 or more is at 134 cm⁻¹ (82% O and 10% Hf), and adds 0.17. The polar vibrations' mean frequency, weighted by what each adds and taken over inverse squares, is 225 cm⁻¹.", "The lowest optical vibration's kinetic energy is 77% O and 23% W, and the highest one's 100% O.", "The lowest vibration at Γ, at 25 cm⁻¹, is too near zero to tell whether the crystal would distort.", "The structure's symmetry forbids piezoelectricity."]}, "run_times": {"this_property": ["r²SCAN+rVV10 finite-difference Γ-point phonons with their ground state (11 atoms, 4×4×4 k-mesh): 28 s on 16 vCPUs (AMD EPYC).", "r²SCAN DFPT permittivity and Born charges with their ground state (11 atoms, 4×4×4 k-mesh, further k-points of its own for the field's response): 8 s on 16 vCPUs (AMD EPYC).", "Together these used 9.6 vCPU-minutes."]}}